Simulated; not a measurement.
{"formula": "C8H8Ag2N4O5S", "space_group": "P-1", "property": "relaxed structure and formation energy", "method": {"name": "r²SCAN+rVV10", "program": "dft", "known_error": "On molecular and organic crystals with hydrogen in our tests, none with a Hubbard U, it put 14 formation energies 0.1 eV per atom below their measured enthalpies, and made volumes 5% too small, on average. Its competing phases and elements may have used any of our builds. Put on one zero, their energies agreed within 0.13 meV per atom in nine of ten, but about one magnetic run in fifty ended in another state."}, "notes": ["The hull is built from a list of measured and predicted phases of these elements, in the same method. Most of those were relaxed by a learned potential and then loosely by DFT, which in a few left the potential's cell as it was.", "In our tests the cohesive energies of 22 transition metals missed by 0.4 eV per atom on average, and a compound carries its elements' errors in proportion.", "The formation energy leaves out zero-point energy, which matters with so much hydrogen.", "An organic compound can lie far above the hull and still keep, since its bonds change only over high barriers.", "The groups are judged by their atoms' distances, and leave out bonds to metals.", "A label such as Ag1 counts that element's sites, in the structure's order.", "The formation energy is relative to fcc Ag, graphite, O₂ molecules, N₂ molecules, H₂ molecules and orthorhombic S₈.", "Our list of phases has no other structure of this formula, so none was compared.", "r²SCAN+rVV10 puts Cu's and Ag's filled d levels too high, so such a compound's gap is typically 0.6 to 1.1 eV too narrow, and can close."], "values": {"formation_energy_eV_per_atom": -0.275, "energy_above_hull_meV_per_atom": 308, "cohesive_energy_eV_per_atom": 4.68, "band_gap_eV": 1.36, "gap_is_direct": true, "least_direct_gap_eV": 1.36, "density_g_per_cm3": 2.92, "volume_Å3_per_atom": 9.91, "magnetic_order": "none", "covalent_groups_of_non_metals_per_formula_unit": {"C8H6N4": 1, "SO4": 1, "H2O": 1}, "dimensions_of_bonding": 2, "is_polar": false, "nearest_neighbours_Å": {"O–H": 0.98, "C–H": 1.08, "C–N": 1.33, "C–C": 1.38, "O–S": 1.47, "Ag–N": 2.16}, "neighbours": {"Ag1": "2 N at 2.16 and 2.19 Å (161° apart) and 2 O at 2.41 and 2.68 Å [AgN₂O₂, with angles of 86 to 161°; 1 more O at 3.17 Å]", "Ag2": "2 N at 2.30 and 2.31 Å and 3 O (1 at 2.30, 1 at 2.57 and 1 at 2.61 Å) [distorted AgN₂O₃ trigonal bipyramid]", "C1, C4, C6 and C8": "1 H at 1.08 Å, 1 N at 1.33 Å and 1 C at 1.39 to 1.41 Å (N–C–C 122 to 123°)", "C2 and C7": "1 H at 1.08 to 1.09 Å and 2 C at 1.38 to 1.39 Å (C–C–C 118°)", "C3 and C5": "3 C at 1.38 to 1.47 Å", "O1": "1 S at 1.49 Å", "O2 and O3": "1 S at 1.49 Å and 2 Ag at 2.30 to 2.68 Å", "O4": "2 H at 0.98 Å (104° apart)", "O5": "1 S at 1.47 Å and 1 Ag at 2.61 Å (S–O–Ag 163°)", "N1, N2, N3 and N4": "1 C at 1.33 Å, 1 N at 1.34 Å (C–N–N 120°) and 1 Ag at 2.16 to 2.31 Å", "H1, H2, H5, H6, H7 and H8": "1 C at 1.08 to 1.09 Å", "H3": "1 O at 0.98 Å, facing 1 O at 1.78 Å (O–H···O 164°)", "H4": "1 O at 0.98 Å, facing 1 O at 1.71 Å (O–H···O 175°)", "S": "4 O (1 at 1.47 and 3 at 1.49 Å)"}, "shortest_distances_of_other_pairs_Å": {"Ag–Ag": 3.43}, "lowest_mixture_of_other_formulas": [{"formula": "NH4HCO3", "space_group": "Pccn", "share_of_atoms": 0.536, "formation_energy_eV_per_atom": -0.965, "structure_is_from": "the Materials Project"}, {"formula": "C", "share_of_atoms": 0.214}, {"formula": "Ag2S", "space_group": "P2_1/c", "share_of_atoms": 0.107, "formation_energy_eV_per_atom": -0.107, "structure_is_from": "the Materials Project"}, {"formula": "N2", "space_group": "P4_2/mnm", "share_of_atoms": 0.071, "formation_energy_eV_per_atom": -0.047, "structure_is_from": "the Materials Project"}, {"formula": "C3H3O3N3", "space_group": "C2/c", "share_of_atoms": 0.071, "formation_energy_eV_per_atom": -0.711, "structure_is_from": "the Materials Project"}], "energy_above_that_mixture_meV_per_atom": 308}, "structure": {"cell": {"a": 7.318, "b": 8.234, "c": 10.942, "alpha": 66.75, "beta": 89.49, "gamma": 68.16}, "sites": [["Ag", "2i", 0.1012, 0.1731, 0.4314], ["Ag", "2i", 0.2341, 0.3599, 0.6295], ["C", "2i", 0.0595, 0.7182, 0.8614], ["C", "2i", 0.1677, 0.6075, 0.9909], ["C", "2i", 0.2953, 0.4178, 0.0229], ["C", "2i", 0.3082, 0.3572, 0.9185], ["C", "2i", 0.412, 0.286, 0.1574], ["C", "2i", 0.4267, 0.7817, 0.6298], ["C", "2i", 0.456, 0.3528, 0.2464], ["C", "2i", 0.4843, 0.0848, 0.2035], ["O", "2i", 0.0743, 0.8309, 0.1901], ["O", "2i", 0.1091, 0.8652, 0.3981], ["O", "2i", 0.1424, 0.5567, 0.4022], ["O", "2i", 0.2677, 0.98, 0.9946], ["O", "2i", 0.3986, 0.6807, 0.3276], ["N", "2i", 0.0693, 0.648, 0.7695], ["N", "2i", 0.1969, 0.4676, 0.7976], ["N", "2i", 0.3505, 0.9705, 0.5964], ["N", "2i", 0.3979, 0.0373, 0.6791], ["H", "2i", 0.0402, 0.1316, 0.1712], ["H", "2i", 0.1454, 0.6695, 0.0637], ["H", "2i", 0.1618, 0.0524, 0.9165], ["H", "2i", 0.2041, 0.9214, 0.069], ["H", "2i", 0.3879, 0.739, 0.5551], ["H", "2i", 0.4131, 0.2155, 0.9327], ["H", "2i", 0.4075, 0.5043, 0.2236], ["H", "2i", 0.4461, 0.0193, 0.1447], ["S", "2i", 0.1844, 0.7326, 0.331]], "relaxed_in": "r²SCAN+rVV10", "before_relaxation": {"source": "a measured one from the Crystallography Open Database", "space_group": "P-1", "cell": {"a": 7.483, "b": 8.488, "c": 10.927, "alpha": 67.17, "beta": 88.97, "gamma": 67.09}, "sites": [["Ag", "2i", 0.0923, 0.1787, 0.4327], ["Ag", "2i", 0.2567, 0.3589, 0.6221], ["C", "2i", 0.0701, 0.7075, 0.8648], ["C", "2i", 0.1733, 0.5967, 0.9958], ["C", "2i", 0.2965, 0.4117, 0.0265], ["C", "2i", 0.3095, 0.3538, 0.9205], ["C", "2i", 0.4115, 0.2795, 0.1616], ["C", "2i", 0.4229, 0.7924, 0.6274], ["C", "2i", 0.4577, 0.3418, 0.251], ["C", "2i", 0.4804, 0.0843, 0.2055], ["O", "2i", 0.0784, 0.8253, 0.1943], ["O", "2i", 0.1143, 0.8841, 0.3882], ["O", "2i", 0.1192, 0.589, 0.4111], ["O", "2i", 0.2603, 0.9842, 0.994], ["O", "2i", 0.3892, 0.6699, 0.3353], ["N", "2i", 0.0823, 0.6429, 0.7702], ["N", "2i", 0.2061, 0.4636, 0.7984], ["N", "2i", 0.349, 0.9752, 0.5953], ["N", "2i", 0.4005, 0.0385, 0.6787], ["H", "2i", 0.014, 0.163, 0.1581], ["H", "2i", 0.159, 0.6476, 0.0618], ["H", "2i", 0.186, 0.0394, 0.9186], ["H", "2i", 0.1998, 0.9375, 0.0544], ["H", "2i", 0.3926, 0.7504, 0.5638], ["H", "2i", 0.3986, 0.2274, 0.9378], ["H", "2i", 0.4089, 0.4735, 0.2299], ["H", "2i", 0.4397, 0.037, 0.1495], ["S", "2i", 0.1782, 0.7419, 0.3331]]}}, "measured": ["Measured at 213 K: a = 7.483 Å, b = 8.488 Å, c = 10.927 Å, α = 67.17°, β = 88.97° and γ = 67.09° (Domasevitch et al., Acta Crystallographica C, 2007; COD 2015987). The relaxed volume is 4.6% smaller. In the measured cell, the relaxed fractional coordinates put the farthest atom 0.31 Å from its measured place."], "notes_on_the_results": {"notes": ["DFT reaches this structure both by itself and after a learned potential has taken the relaxation's first steps. No distortion of lower symmetry was looked for, except any that an order of spins or orbitals brings, so the crystal may be unstable against one.", "Through its 2 O and 2 N, Ag1 shares an edge with 1 Ag, and corners with 2 S. Through its 3 O and 2 N, Ag2 shares an edge with 1 Ag, and corners with 3 S. Through its 4 O, S shares corners with 5 Ag. That count leaves out C.", "The strongest bonds, judged by their lengths, form layers and separate H₂O groups, and the shortest contact between those is O–H at 1.71 Å. Between atoms other than H it is Ag–O at 2.68 Å.", "No moments survive from a start with parallel spins.", "The band gap is direct, at a point near k = (−0.47, 0.13, 0.5). The valence bands are as high at a point near k = (0.47, 0.2, 0.5), to within 0.01 eV. Here k is in the reciprocal axes of the conventional cell."]}, "run_times": {"relaxation_and_ground_state": ["The learned potential PET-MAD, first guess at the structure, which DFT may not use (56 atoms): 54 s on 4 vCPUs (AMD EPYC).", "r²SCAN+rVV10 single point, 2 runs (56 atoms, 18 k-points, spin-polarised): 17 to 19 s each on 16 vCPUs (AMD EPYC).", "r²SCAN+rVV10 relaxation, 3 runs (56 atoms): from 25 s (12 k-points, 12 steps) to 50 s (18 k-points, 15 steps) on 16 vCPUs (AMD EPYC), summing to 1.8 min.", "r²SCAN+rVV10 single point with band energies, 2 runs (56 atoms, 24 k-points): 23 s (bands at 53 k-points) and 28 s (bands at 93 k-points) on 16 vCPUs (AMD EPYC).", "Together these used 55 vCPU-minutes."]}}